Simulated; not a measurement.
{"material": "amorphous Ag₁₈Te₇₁Se₁₁", "family": "selector and phase-change alloys", "design": {"base": "Te", "second": "Se", "second_percent": 11, "third": "Ag", "third_percent": 18, "fourth": null, "fourth_percent": 0}, "nominal_atomic_percent": {"Ag": 18.0, "Se": 11.0, "Te": 71.0}, "method": "One cell of this glass, which learned potentials quenched from the melt and DFT then relaxed. One cell's values scatter about the glass's. The melts were cooled under a load, which was chosen to bring six trial glasses near their measured densities. So fast a quench leaves more disorder than a real glass has, and the composition may really crystallise or unmix. VASP then calculated the cells in r²SCAN+rVV10 at one k-point, without spin. A cell counts as relaxed if no force is over 0.15 eV/Å. A learned potential proposes how the ions follow a strain or a field, and directions in which it slides are pinned. That can leave one cell's modulus a fifth too high. The moduli are Voigt's averages, an upper bound. Neighbours are counted within 0.4 Å of the sum of their covalent radii but not across four-membered rings, and their means are over the atoms. The mean bond length averages each kind of bond's median. The formation energy is from the elements' crystals and molecules, whose runs had their own cutoff and k-meshes, with no correction. The electrons' responses are plain r²SCAN's. The spectrum is of independent electrons on a finer mesh, with the empty bands raised by HSE06's shift. Tauc's line is fitted where α is 100,000 to 400,000 per cm. The index is at 1550 nm, from that spectrum alone. The index leaves out the defects' absorption, below the Tauc gap or under 0.25 eV in r²SCAN. A nearly gapless cell's index can be a fifth from the others'.", "check_against_measurements": {"summary": "Against measurements on chalcogenide films and glasses, this method's mean error, and its root-mean-square error in a change, were: density 3% low and 4% (32 cases, and 1 with no value); Young's modulus 14% low and 20% (32 cases); index 7% high and 11% (18 cases); dielectric constant κ 4% high and 24% (8 cases, and 2 with no value); Tauc gap 22% low and 29% (27 cases). Over amorphous materials of all sorts, they were 1% high and 2% for 50 bond lengths, and 1% high and 13% for 53 coordination numbers. Between like materials the Tauc gap did no better than predicting no change. There were too few cases to judge dielectric constant κ. No formation energy or thermal conductivity was compared.", "properties": {"density": {"bar": "met", "least_change_taken_as_resolved": "10%"}, "Young's modulus": {"bar": "missed, with an error in a change of 20%, against a bar of 13% and 44% for predicting no change", "least_change_taken_as_resolved": "22%"}, "refractive index": {"bar": "missed, with an error in a change of 11%, against a bar of 3.5% and 22% for predicting no change", "least_change_taken_as_resolved": "13%"}, "mean bond length": {"bar": "missed, with an error in a change of 2.7% among films, against a bar of 2% and 22% for predicting no change", "least_change_taken_as_resolved": "4%"}, "mean coordination number": {"bar": "missed, with an error in a change of 13% (15% among films), against a bar of 10% and 69% for predicting no change", "least_change_taken_as_resolved": "17%"}}, "failed": {"Tauc gap, between like materials": "an error in a change of 29%, against a bar of 9% and 24% for predicting no change"}}, "atoms_in_the_cell": {"Ag": 18, "Se": 11, "Te": 71}, "density_g_per_cm3": 6.361, "youngs_modulus_gpa": 29.705, "mean_coordination": 3.44, "mean_bond_length_angstrom": 2.846, "formation_energy_ev_per_atom": 0.061, "refractive_index": 5.106, "bulk_modulus_gpa": 26.938, "shear_modulus_gpa": 11.284, "hse06_gap_between_levels_at_gamma_ev": 0.28, "failures": ["It gave no response to a field. Its gap in r²SCAN is under 0.25 eV, which is too narrow for a finite field."], "structure_from_the_learned_potential": {"cubic_cell_side_angstrom": 14.377, "positions_angstrom": {"Ag": [[13.583, 5.191, 9.538], [7.902, 1.301, 3.341], [12.986, 8.377, 5.891], [7.889, 7.009, 13.39], [14.067, 9.752, 13.817], [4.632, 7.936, 4.44], [10.846, 0.813, 3.584], [7.248, 4.726, 8.698], [10.757, 10.237, 2.47], [13.467, 0.709, 4.738], [4.035, 8.091, 13.155], [12.439, 14.19, 7.365], [10.948, 4.87, 5.332], [0.927, 5.929, 2.449], [9.163, 11.483, 6.853], [12.972, 12.682, 9.793], [9.76, 9.735, 11.544], [5.258, 12.957, 1.889]], "Se": [[9.43, 11.948, 9.368], [8.36, 8.498, 9.738], [5.536, 6.467, 7.38], [5.224, 10.323, 1.568], [9.615, 14.214, 1.465], [12.222, 2.949, 1.831], [10.491, 7.503, 13.406], [3.142, 4.688, 1.238], [11.872, 5.706, 12.795], [6.593, 6.495, 10.959], [6.382, 14.331, 8.503]], "Te": [[6.643, 9.894, 4.29], [0.002, 1.221, 9.231], [10.52, 2.321, 14.135], [3.23, 13.404, 9.54], [8.84, 13.468, 4.961], [12.388, 8.342, 1.25], [1.47, 0.377, 6.195], [0.088, 11.258, 7.877], [5.705, 1.352, 1.55], [14.002, 2.886, 11.549], [12.374, 9.138, 8.546], [1.756, 2.498, 0.916], [2.957, 9.698, 2.647], [8.593, 11.992, 2.513], [4.085, 7.857, 10.402], [2.732, 13.16, 0.313], [13.175, 5.735, 6.843], [2.007, 11.081, 12.749], [13.575, 0.186, 1.985], [14.246, 8.335, 3.45], [4.935, 4.602, 11.841], [13.812, 7.343, 11.33], [2.947, 1.988, 9.328], [5.558, 10.317, 10.125], [2.363, 2.213, 12.522], [8.094, 4.692, 5.968], [1.445, 5.951, 12.784], [6.928, 4.288, 13.969], [2.44, 6.263, 4.956], [7.104, 13.009, 10.558], [13.01, 11.868, 1.295], [5.51, 10.468, 12.989], [6.469, 5.945, 3.495], [1.285, 12.334, 2.567], [5.628, 6.652, 0.797], [10.576, 14.291, 9.54], [0.49, 3.463, 6.445], [4.814, 14.075, 12.157], [8.873, 7.892, 3.049], [5.177, 12.741, 4.813], [3.799, 4.708, 7.025], [11.185, 10.376, 5.277], [0.095, 3.382, 3.695], [1.016, 13.317, 11.208], [12.308, 0.462, 12.756], [7.418, 9.343, 6.943], [9.59, 7.437, 5.974], [8.09, 9.863, 13.802], [1.487, 9.216, 10.217], [2.852, 11.669, 6.092], [9.274, 4.34, 10.654], [4.604, 3.674, 3.638], [13.81, 4.505, 0.133], [3.96, 9.247, 6.97], [6.989, 14.155, 14.009], [1.427, 7.901, 6.986], [6.492, 2.363, 5.563], [1.869, 8.056, 0.438], [11.264, 2.152, 5.958], [10.315, 7.103, 8.865], [3.403, 0.605, 4.226], [10.671, 5.64, 2.608], [2.235, 4.957, 9.358], [8.909, 1.141, 7.335], [8.253, 2.02, 12.202], [11.498, 3.136, 9.567], [10.872, 12.532, 13.632], [12.256, 10.832, 11.827], [13.245, 12.229, 5.486], [8.722, 3.706, 1.954], [5.802, 2.509, 10.01]]}}, "structure_relaxed_by_dft": {"cubic_cell_side_angstrom": 14.579, "positions_angstrom": {"Ag": [[13.844, 5.39, 9.237], [7.793, 1.356, 3.649], [12.811, 8.334, 5.79], [8.517, 8.127, 0.211], [14.386, 10.194, 14.249], [4.61, 8.135, 4.463], [10.854, 0.986, 3.82], [7.169, 4.902, 8.876], [10.718, 10.21, 2.366], [13.485, 0.376, 4.883], [4.265, 7.906, 13.259], [12.381, 13.874, 7.328], [10.569, 4.66, 5.616], [1.152, 6.53, 2.236], [9.699, 11.679, 6.956], [13.334, 12.553, 10.042], [9.914, 10.115, 11.451], [5.757, 12.931, 2.155]], "Se": [[9.503, 12.108, 9.479], [8.552, 8.587, 9.821], [5.595, 6.198, 7.141], [5.56, 10.36, 1.505], [9.859, 14.307, 1.645], [12.34, 2.961, 2.538], [10.574, 7.902, 13.246], [2.948, 4.911, 1.215], [11.471, 5.749, 12.888], [6.547, 6.445, 10.982], [6.183, 14.553, 8.712]], "Te": [[6.937, 9.962, 4.411], [14.536, 1.432, 9.31], [10.656, 2.248, 14.181], [3.154, 13.704, 9.866], [9.001, 13.862, 5.272], [12.547, 8.602, 1.073], [1.502, 0.566, 6.242], [0.366, 11.09, 8.282], [5.896, 1.059, 1.563], [14.231, 2.929, 11.787], [12.509, 9.375, 8.517], [1.819, 2.622, 0.848], [3.281, 9.795, 2.545], [8.8, 12.215, 2.746], [4.303, 7.84, 10.464], [3.046, 13.29, 0.559], [12.909, 5.736, 6.613], [2.004, 11.499, 13.108], [14.119, 0.034, 2.211], [14.23, 8.534, 3.347], [4.965, 4.618, 12.101], [13.749, 7.817, 10.705], [2.885, 2.027, 9.56], [5.591, 10.399, 10.23], [2.49, 2.311, 12.754], [8.11, 3.74, 6.522], [1.06, 6.391, 12.724], [6.994, 4.276, 14.097], [2.313, 6.267, 4.879], [7.096, 13.16, 10.656], [13.054, 12.01, 1.563], [5.576, 10.46, 13.149], [6.297, 6.118, 3.482], [1.516, 12.498, 2.728], [6.144, 6.767, 0.678], [11.074, 14.13, 9.693], [14.573, 3.247, 6.183], [4.959, 14.159, 12.48], [9.084, 7.919, 3.084], [5.772, 12.49, 5.147], [3.63, 4.635, 7.107], [11.564, 10.716, 5.195], [0.004, 3.871, 3.42], [0.927, 13.6, 11.571], [12.799, 0.716, 13.124], [7.858, 9.435, 7.067], [9.754, 7.502, 6.048], [8.278, 10.796, 13.678], [1.476, 9.419, 10.519], [3.242, 11.895, 6.208], [9.405, 4.385, 10.669], [4.418, 3.884, 3.417], [13.636, 5.165, 14.232], [3.872, 9.311, 6.984], [7.282, 14.319, 14.136], [1.303, 8.197, 6.625], [5.695, 2.073, 5.478], [2.029, 8.352, 0.241], [11.603, 2.028, 6.419], [10.512, 7.174, 8.962], [3.449, 0.641, 4.28], [10.757, 5.279, 2.817], [2.167, 5.086, 9.453], [9.102, 1.31, 7.576], [8.569, 2.044, 12.28], [11.873, 3.334, 9.826], [11.231, 12.766, 14.05], [12.436, 10.97, 12.196], [13.824, 12.245, 5.645], [8.712, 3.545, 2.087], [5.846, 2.381, 10.097]]}}, "run_times": ["melt and quench on the learned potential PET-MAD-S 1.6 (with VASP's single points, to correct its pressure), 6 runs (100 atoms): 4,589 to 6,409 s each on 4 vCPUs (AMD EPYC).", "r²SCAN+rVV10 relaxation in VASP, 6 runs (100 atoms): 1,161 to 2,376 s each on 16 vCPUs (AMD EPYC, Intel Xeon).", "a step, with no result, 4 runs: 88 to 155 s each on 16 vCPUs (AMD EPYC, Intel Xeon).", "r²SCAN+rVV10 elastic constants in VASP, 6 runs (100 atoms): 1,270 to 2,158 s each on 16 vCPUs (AMD EPYC).", "HSE06 levels in VASP, 4 runs (100 atoms): 291 to 423 s each on 16 vCPUs (AMD EPYC, Intel Xeon).", "r²SCAN optical spectrum in VASP, 4 runs (100 atoms): 694 to 1,023 s each on 16 vCPUs (AMD EPYC)."]}